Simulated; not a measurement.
{"formula": "VNiP", "space_group": "P-62m", "property": "plasma frequency and Fermi velocity", "method": {"name": "r²SCAN", "program": "The DFT code and BoltzTraP2 26.3.1", "known_error": "In our tests on 28 metals, its plasma frequencies missed the measured ones by 13% in the median and were mostly too high, most of all in the magnets Fe and FeSn, at 1.7 and 2.6 times the measured."}, "notes": ["BoltzTraP2 interpolated the bands from 463 irreducible k-points. The sums over the Fermi surface are at 300 K, without spin–orbit coupling, averaged over magnetic domains. The plasma frequency is Drude's, unscreened. All electrons are taken to have one mean free path λ, which isn't calculated. Correlations that make electrons heavier are left out.", "These are the figures of the magnetic order that is given, and can change much with that order.", "The remaining notes are on the crystal's structure and ground state.", "r²SCAN can give a metal moments that are too large, or that the real one lacks, and can choose the wrong order."], "caution": "The crystal's structure or ground state is in some doubt; see the notes after the results.", "structure": {"cell": {"a": 5.837, "c": 3.576}, "sites": [["V", "3f", 0.4097, 0, 0], ["Ni", "3g", 0.7449, 0, 0.5], ["P", "1a", 0, 0, 0], ["P", "2d", "1/3", "2/3", 0.5]], "relaxed_in": "r²SCAN", "starting_structure": "a calculated one from the Open Quantum Materials Database"}, "values": {"plasma_frequency_eV": 1.93, "rms_fermi_velocity_1e5_m_per_s": 1.51, "resistivity_times_mean_free_path_1e-16_ohm_m2": 21.2, "lowest_plasma_frequency_eV": 1.42, "highest_plasma_frequency_eV": 2.67, "resistivity_times_mean_free_path_along_best_axis_1e-16_ohm_m2": 11.5, "resistivity_times_mean_free_path_along_worst_axis_1e-16_ohm_m2": 36.6}, "ground_state": {"method": "r²SCAN", "program": "dft", "energy_above_hull_meV_per_atom": 18, "magnetic_order": "antiferromagnetic", "kind_of_order_is_decided_in_this_method": false}, "notes_on_the_results": {"notes": ["The plasma frequency is 1.42 eV in the ab plane and 2.67 along c, with a root mean square of 1.93. On their own k-mesh, these sums have 0.73 states per eV and atom at the Fermi level.", "The resistivity times λ is 36.6 × 10⁻¹⁶ Ω m² in the ab plane and 11.5 along c, with a harmonic mean of 21.2.", "The remaining notes are on the crystal's structure and ground state.", "The crystal lies 18 meV per atom above another structure of this formula, one from the Materials Project in space group Pnma.", "The magnetic order is undecided, since the lowest states are too close to rank with confidence.", "In its magnetic order, a distortion shifts atoms by up to 0.03 Å, which is averaged out in the structure that is given."]}, "run_times": {"this_property": ["r²SCAN single point with band energies, 5 runs (18 atoms, 700 k-points, spin-polarised): from 68 s (bands at 72 k-points) to 2.5 min (bands at 320 k-points) on 16 vCPUs (AMD EPYC), summing to 9.4 min.", "BoltzTraP2, band interpolation and Boltzmann transport, 3 runs (18 atoms): from 4 s (16 bands, 72 irreducible k-points) to 7 s (18 bands, 463 irreducible k-points) on 4 vCPUs (AMD EPYC), summing to 16 s.", "Together these used 2.5 vCPU-hours."]}}